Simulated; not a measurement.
{"formula": "N2O5", "space_group": "P6_3/mmc", "property": "Bader charges", "method": {"name": "r²SCAN+rVV10, with Bader's analysis of the density", "program": "our DFT code", "known_error": "In our tests on over 100 crystals, our DFT code's and VASP's mean charges of an element differed by 0.01 e in the median, and by about 0.3 e at most, in perchlorates, where our DFT code's match a calculation with all the electrons."}, "notes": ["Sites are numbered by element in the order of the structure's list, and are given only where an element's atoms differ by 0.05 e or more.", "A Bader charge is not an oxidation state: in a salt it's usually smaller, and in an alloy it also counts how the atoms share the space.", "Our own script averages the atoms' charges, and gives any maximum of the density on a bond between two like atoms of a non-metal or metalloid to those atoms."], "caution": "The crystal's structure or ground state is in some doubt; see the notes after the results.", "structure": {"cell": {"a": 5.362, "c": 6.357}, "sites": [["N", "2b", 0, 0, 0.25], ["N", "2c", "1/3", "2/3", 0.25], ["O", "4f", "1/3", "2/3", 0.0743], ["O", "6h", 0.8649, 0.7298, 0.25]], "relaxed_in": "r²SCAN+rVV10", "starting_structure": "a measured one from the Crystallography Open Database"}, "values": {"mean_charges_e": {"N": 0.96, "O": -0.38}, "charges_of_unlike_sites_e": {"N1": 0.87, "N2": 1.04, "O1": -0.11, "O2": -0.57}, "mean_basin_volumes_Å3": {"N": 5.7, "O": 13.5}}, "ground_state": {"method": "r²SCAN+rVV10", "program": "our DFT code", "energy_above_hull_meV_per_atom": 32, "magnetic_order": "none"}, "notes_on_the_results": {"notes": ["The remaining notes are on the crystal's structure and ground state.", "In our tests on crystals of molecules, so narrow a gap in r²SCAN+rVV10 was typically 25 to 40% narrower than HSE06's, which may itself be too narrow."]}, "run_times": {"this_property": ["Our DFT code, r²SCAN+rVV10 single point with Bader charges (14 atoms, 294 k-points): 12 s on 4 vCPUs (AMD EPYC)."]}}